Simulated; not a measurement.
{"formula": "Ca6Cu2N", "space_group": "P2_1/c", "property": "electric field gradients and quadrupole couplings", "method": {"name": "r²SCAN", "program": "dft", "known_error": "In our tests on 74 crystals, 83 quadrupole couplings of various elements lay typically 10% from the measured ones, and within 25% four times in five, though small ones can be far off."}, "notes": ["The gradients are for atoms at rest. Vzz is the tensor's principal value of largest size. A coupling is the size of eQVzz/h, for the isotope's tabulated quadrupole moment Q (Stone, IAEA, INDC(NDS)-0833, 2021). A site's number counts its element's sites in the structure's order."], "caution": "Some of these results are doubtful; see the notes after them.", "structure": {"cell": {"a": 6.791, "b": 7.386, "c": 11.721, "beta": 124.2}, "sites": [["Ca", "4e", 0.1214, 0.0312, 0.2349], ["Ca", "4e", 0.2142, 0.7118, 0.0561], ["Ca", "4e", 0.3502, 0.1663, 0.0542], ["Cu", "4e", 0.2849, 0.0933, 0.7514], ["N", "2a", 0, 0, 0]], "relaxed_in": "r²SCAN", "starting_structure": "a calculated one from the Alexandria database"}, "values": {"sites": {"Ca1": {"Vzz_1e21_V_per_m2": -3.92, "asymmetry": 0.49, "isotope": "43Ca", "quadrupole_coupling_size_MHz": 3.87, "highest_NQR_line_MHz": 0.809}, "Ca2": {"Vzz_1e21_V_per_m2": -4.05, "asymmetry": 0.59, "isotope": "43Ca", "quadrupole_coupling_size_MHz": 4.0, "highest_NQR_line_MHz": 0.825}, "Ca3": {"Vzz_1e21_V_per_m2": -3.76, "asymmetry": 0.55, "isotope": "43Ca", "quadrupole_coupling_size_MHz": 3.7, "highest_NQR_line_MHz": 0.769}, "Cu": {"Vzz_1e21_V_per_m2": 2.46, "asymmetry": 0.11, "Vzz_axis": "at 19° to its shortest bond (to Ca)", "isotope": "63Cu", "quadrupole_coupling_size_MHz": 13.1, "highest_NQR_line_MHz": 6.56}, "N": {"Vzz_1e21_V_per_m2": 0.5, "asymmetry": 0.81, "isotope": "14N", "quadrupole_coupling_size_MHz": 0.246, "highest_NQR_line_MHz": 0.234}}}, "ground_state": {"method": "r²SCAN", "program": "dft", "energy_above_hull_meV_per_atom": 40, "magnetic_order": "none"}, "notes_on_the_results": {"notes": ["Among the atoms of Cu, Vzz lies along 2 different directions.", "By Löwdin's projections, Cu's d orbitals hold 9.79 electrons, and dxy + dx²−y² − (dxz + dyz)/2 − dz² is 0.00, with z along the axis of Vzz. These counts move charge from anions to cations, so they compare only between sites with like neighbours, and to about 0.03 electron. A positive imbalance makes Vzz more positive, but uneven p orbitals, which aren't counted, often outweigh it.", "At Ca1, Ca2, Ca3 and N, a coarser mesh of k-points may change the gradient by up to a quarter, or by 0.04 × 10²¹ V/m² where it is small.", "Where the asymmetry is near 1, Vzz's sign and axis say little."]}, "run_times": {"this_property": ["r²SCAN single point with electric field gradients, 2 runs (18 atoms): 20 s (200 k-points) and 45 s (420 k-points) on 16 vCPUs.", "r²SCAN single point (18 atoms, 200 k-points): 32 s on 16 vCPUs (AMD EPYC).", "Together these used 26 vCPU-minutes."]}}